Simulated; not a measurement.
{"formula": "MnFeP2", "space_group": "Pmn2_1", "property": "magnetic moments under pressure", "method": {"name": "r²SCAN, from cells of slightly less and more volume with the shape and atoms relaxed, at 0 K", "program": "dft", "known_error": "In our tests of r²SCAN on three strongly magnetic metals, the net moment's fall with pressure was within 12% of the measured one in two of them, but three times too small in YFe₂, and in 29 crystals whose d ln m/d ln V was 1 or more, another meta-GGA found no magnetic order in half, and typically differed by a factor of two in the rest."}, "notes": ["The remaining notes are on the crystal's structure and ground state.", "r²SCAN puts the magnetic metals Cr, Fe and Co too low in energy beside many of their compounds, so one that has been made can seem unstable, most of all where that element is among its competing phases.", "r²SCAN can give a metal moments that are too large, or that the real one lacks, and can choose the wrong order."], "caution": "The crystal's structure or ground state is in some doubt; see the notes after the results.", "structure": {"cell": {"a": 3.167, "b": 5.244, "c": 5.841}, "sites": [["Mn", "2a", 0, 0.2427, 0], ["Fe", "2a", 0, 0.7452, 0.0967], ["P", "2a", 0, 0.0569, 0.3692], ["P", "2a", 0, 0.5527, 0.7295]], "relaxed_in": "r²SCAN", "starting_structure": "a calculated one from the Open Quantum Materials Database"}, "values": {"log_moment_slope_with_log_volume": 3.18, "hydrostatic_bulk_modulus_GPa": 92.5}, "ground_state": {"method": "r²SCAN", "program": "dft", "energy_above_hull_meV_per_atom": 42, "magnetic_order": "ferrimagnetic"}, "notes_on_the_results": {"notes": ["With 2% less and more volume (steps of 0.02 in ln V), and the shape and atoms relaxed, in the same magnetic order, the pressure changes by +1.99 and −1.71 GPa, which is a bulk modulus of 92.5 GPa. Each 1% of volume changes a by 0.50%, b by 0.30% and c by 0.21%.", "The integral of the spin density's size, which is 1.07 μB per atom, changes by −6.41% when squeezed and by +6.31% when stretched, so d ln m/d ln V is 3.18. The net moment changes by +0.002 and −0.002 μB per formula unit.", "The remaining notes are on the crystal's structure and ground state.", "Another structure of this formula, one from the Materials Project in space group Pmc2_1, lies 38 meV per atom below the crystal."]}, "run_times": {"this_property": ["r²SCAN relaxation in a fixed cell, 6 runs (8 atoms, 896 k-points, spin-polarised): from 11 s (1 step) to 37 s (4 steps) on 16 vCPUs, summing to 2.1 min."]}}